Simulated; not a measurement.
{"formula": "Dy4Zn5Ge6", "space_group": "Cmc2_1", "property": "plasma frequency and Fermi velocity", "method": {"name": "r²SCAN", "program": "Our DFT code and BoltzTraP2 26.3.1", "known_error": "In our tests on 28 metals, its plasma frequencies missed the measured ones by 13% in the median and were mostly too high, most of all in the magnets Fe and FeSn, at 1.7 and 2.6 times the measured."}, "notes": ["BoltzTraP2 interpolated the bands from 9328 irreducible k-points. The sums over the Fermi surface are at 300 K, without spin–orbit coupling. The plasma frequency is Drude's, unscreened. All electrons are taken to have one mean free path λ, which isn't calculated. Correlations that make electrons heavier are left out.", "The remaining notes are on the crystal's structure and ground state.", "Dy is calculated as trivalent, with its 4f electrons held in the core, so their moment and levels are left out. Its PAW file is pslibrary's, regenerated with an added f projector that was set by agreement with VASP."], "caution": "Some of these results are doubtful; see the notes after them.", "values": {"plasma_frequency_eV": 1.34, "rms_fermi_velocity_1e5_m_per_s": 4.21, "resistivity_times_mean_free_path_1e-16_ohm_m2": 124, "lowest_plasma_frequency_eV": 1.01, "highest_plasma_frequency_eV": 1.54, "resistivity_times_mean_free_path_along_best_axis_1e-16_ohm_m2": 98.3, "resistivity_times_mean_free_path_along_worst_axis_1e-16_ohm_m2": 207}, "structure": {"cell": {"a": 4.205, "b": 18.441, "c": 15.246}, "sites": [["Dy", "4a", 0, 0.0177, 0], ["Dy", "4a", 0, 0.032, 0.2623], ["Dy", "4a", 0, 0.169, 0.8037], ["Dy", "4a", 0, 0.1759, 0.4452], ["Zn", "4a", 0, 0.1509, 0.1269], ["Zn", "4a", 0, 0.2999, 0.1251], ["Zn", "4a", 0, 0.3456, 0.7722], ["Zn", "4a", 0, 0.3504, 0.4811], ["Zn", "4a", 0, 0.434, 0.1843], ["Ge", "4a", 0, 0.1134, 0.6182], ["Ge", "4a", 0, 0.2217, 0.9877], ["Ge", "4a", 0, 0.2262, 0.2643], ["Ge", "4a", 0, 0.4314, 0.9045], ["Ge", "4a", 0, 0.4332, 0.629], ["Ge", "4a", 0, 0.4398, 0.3541]], "relaxed_in": "r²SCAN", "starting_structure": "a calculated one from the Materials Project"}, "ground_state": {"method": "r²SCAN", "program": "our DFT code", "energy_above_hull_meV_per_atom": 0, "magnetic_order_without_4f_moments": "none"}, "notes_on_the_results": {"notes": ["The plasma frequency is 1.54 eV along a, 1.42 along c and 1.01 along b, with a root mean square of 1.34. On their own k-mesh, these sums have 0.077 states per eV and atom at the Fermi level.", "The resistivity times λ is 98.3 × 10⁻¹⁶ Ω m² along a, 109 along c and 207 along b, with a harmonic mean of 124.", "In this method it has few carriers, whose number rests on a slight overlap of the bands, so these figures are only rough."]}, "run_times": {"this_property": ["Our DFT code, r²SCAN single point with band energies, 25 runs (30 atoms, 96 k-points): from 45 s (bands at 44 k-points) to 16 min (bands at 1,036 k-points) on 16 vCPUs (AMD EPYC), summing to 3.0 h.", "BoltzTraP2, band interpolation and Boltzmann transport, 5 runs (30 atoms): from 2 s (7 bands, 44 irreducible k-points) to 10 s (8 bands, 1,265 irreducible k-points) on 4 vCPUs (AMD EPYC), summing to 21 s.", "BoltzTraP2, band interpolation and Boltzmann transport, 2 runs (30 atoms, 8 bands): 39 s (3,440 irreducible k-points) and 5.8 min (9,328 irreducible k-points) on 32 vCPUs.", "Together these used 52 vCPU-hours."]}}